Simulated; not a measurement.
{"formula": "La5Pd2Ge", "space_group": "I4/mcm", "property": "Bader charges", "method": {"name": "r²SCAN, with Bader's analysis of the density", "program": "our DFT code", "known_error": "In our tests on over 100 crystals, our DFT code's and VASP's mean charges of an element differed by 0.01 e in the median, and by about 0.3 e at most, in perchlorates, where our DFT code's match a calculation with all the electrons."}, "notes": ["Sites are numbered by element in the order of the structure's list, and are given only where an element's atoms differ by 0.05 e or more.", "A Bader charge is not an oxidation state: in a salt it's usually smaller, and in an alloy it also counts how the atoms share the space.", "Our own script averages the atoms' charges, and gives any maximum of the density on a bond between two like atoms of a non-metal or metalloid to those atoms.", "Electrons between the atoms, as in an electride, count as an atom's unless the density has a maximum there."], "caution": "The crystal's structure or ground state is in some doubt; see the notes after the results.", "structure": {"cell": {"a": 8.188, "c": 13.486}, "sites": [["La", "4c", 0, 0, 0], ["La", "16l", 0.1626, 0.6626, 0.1454], ["Pd", "8h", 0.37, 0.87, 0], ["Ge", "4a", 0, 0, 0.25]], "relaxed_in": "r²SCAN", "starting_structure": "a calculated one from the Alexandria database"}, "values": {"mean_charges_e": {"La": 1.07, "Pd": -1.7, "Ge": -1.96}, "charges_of_unlike_sites_e": {"La1": 1.17, "La2": 1.05}, "mean_basin_volumes_Å3": {"La": 26.3, "Pd": 29.2, "Ge": 36.0}}, "ground_state": {"method": "r²SCAN", "program": "our DFT code", "energy_above_hull_meV_per_atom": 44, "magnetic_order": "ferromagnetic", "kind_of_order_is_decided_in_this_method": false}, "notes_on_the_results": {"notes": ["The remaining notes are on the crystal's structure and ground state.", "The magnetic order is undecided, since the lowest states are too close to rank with confidence. DFT often gives a metal weak moments that the real one lacks, so this one's may not be real."]}, "run_times": {"this_property": ["Our DFT code, r²SCAN single point with Bader charges (16 atoms, 200 k-points, spin-polarised): 80 s on 16 vCPUs (AMD EPYC)."]}}